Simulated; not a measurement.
{"formula": "La3Y2NpN6", "space_group": "C2/m", "property": "relaxed structure and formation energy", "method": {"name": "r²SCAN", "program": "dft", "known_error": "On compounds of Pa to Cm in our tests, with or without rVV10, it missed over 50 measured formation enthalpies by 0.07 to 0.08 eV per atom and 147 volumes by 2.2% on average."}, "notes": ["A learned potential took the relaxation's first steps, and DFT finished it. No distortion of lower symmetry was looked for, except any that an order of spins or orbitals brings, so the crystal may be unstable against one.", "The values with spin–orbit coupling rest on a further run, with no atom moved and the spins started along c. All the others leave it out. With Pa to Cm we haven't tested the coupling's effect on the formation energy against measurement, and it can differ much between functionals and between programs.", "The hull is built from a list of measured and predicted phases of these elements, in the same method. Most of those were relaxed by a learned potential and then loosely by DFT, which in a few left the potential's cell as it was.", "In our tests the cohesive energies of 22 transition metals missed by 0.4 eV per atom on average, and a compound carries its elements' errors in proportion.", "In our tests the cohesive energies of Th to Cm missed by up to 1 eV per atom.", "The states at the Fermi level are averaged over about 0.1 eV.", "A label such as La1 counts that element's sites, in the structure's order.", "Our list of phases has no other structure of this formula, so none was compared.", "A partly filled 5f shell has several states in r²SCAN, and a calculation can end in one that is up to 0.1 eV per atom above the lowest, with another gap and another ranking of the magnetic orders. In our tests, r²SCAN's volumes for metals with moments on uranium, plutonium or americium ran from 6% too small to 15% too large.", "The moments on neptunium are the spins alone, without the orbital moment, which opposes the spin and is usually as large or larger. The real moments on neptunium, and their order, may be quite different, and in many such metals they vanish.", "Neptunium has no stable isotope, so this crystal is radioactive.", "DFT can miss strong correlation in the 5f bands of neptunium, so the real states at the Fermi level may be quite different.", "r²SCAN can give a metal moments that are too large, or that the real one lacks, and can choose the wrong order."], "values": {"formation_energy_eV_per_atom": -1.676, "energy_above_hull_meV_per_atom": 14, "cohesive_energy_eV_per_atom": 6.1, "band_gap_eV": 0.0, "states_at_fermi_level_per_eV_per_atom": 0.19, "unenhanced_sommerfeld_coefficient_mJ_per_K2_per_mol_of_atoms": 0.44, "density_g_per_cm3": 7.68, "volume_Å3_per_atom": 16.49, "magnetic_order": "antiferromagnetic", "kind_of_order_is_decided_in_this_method": true, "net_moment_μB_per_formula_unit": 0.0, "formation_energy_with_spin_orbit_eV_per_atom": -1.673, "band_gap_with_spin_orbit_eV": 0.0, "states_at_fermi_level_with_spin_orbit_per_eV_per_atom": 0.19, "dimensions_of_bonding": 3, "is_polar": false, "nearest_neighbours_Å": {"Np–N": 2.41, "Y–N": 2.49, "La–N": 2.61}, "neighbours": {"La1": "6 N (4 at 2.61 and 2 at 2.66 Å), 6 La (2 at 3.56 and 4 at 3.59 Å), 4 Y at 3.62 Å and 2 Np at 3.62 Å [LaN₆ octahedron, angles 84 to 96°]", "La2": "6 N (4 at 2.61 and 2 at 2.67 Å), 6 La (3 at 3.56, 2 at 3.59 and 1 at 3.62 Å), 4 Y (2 at 3.61 and 2 at 3.62 Å) and 2 Np at 3.63 Å [LaN₆ octahedron, angles 84 to 95°]", "Y": "6 N at 2.49 Å, 3 Y (1 at 3.57 and 2 at 3.58 Å), 3 Np at 3.58 Å and 6 La (2 at 3.61 and 4 at 3.62 Å) [YN₆ octahedron, angles 84 to 94°]", "Np": "6 N (4 at 2.41 and 2 at 2.43 Å), 6 Y at 3.58 Å and 6 La (2 at 3.62 and 4 at 3.63 Å) [NpN₆ octahedron]", "N1": "1 Np at 2.43 Å, 2 Y at 2.49 Å and 3 La (2 at 2.61 and 1 at 2.66 Å)", "N2": "1 Np at 2.41 Å, 2 Y at 2.49 Å and 3 La (2 at 2.61 and 1 at 2.67 Å)"}, "lowest_mixture_of_other_formulas": [{"formula": "La5NpN6", "space_group": "C2/m", "share_of_atoms": 0.5, "formation_energy_eV_per_atom": -1.549, "structure_is_from": "OQMD"}, {"formula": "YN", "space_group": "Fm-3m", "share_of_atoms": 0.333, "formation_energy_eV_per_atom": -1.959, "structure_is_from": "the Materials Project"}, {"formula": "LaNpN2", "space_group": "R-3m", "share_of_atoms": 0.167, "formation_energy_eV_per_atom": -1.569, "structure_is_by_analogy": true}], "energy_above_that_mixture_meV_per_atom": 14}, "structure": {"cell": {"a": 6.204, "b": 10.741, "c": 6.287, "beta": 109.19}, "sites": [["La", "2a", 0, 0, 0], ["La", "4g", 0, 0.3317, 0], ["Y", "4h", 0, 0.1664, 0.5], ["Np", "2d", 0, 0.5, 0.5], ["N", "4i", 0.2513, 0, 0.7284], ["N", "8j", 0.2371, 0.3381, 0.7256]], "relaxed_in": "r²SCAN", "before_relaxation": {"source": "a calculated one from the Alexandria database", "space_group": "C2/m", "cell": {"a": 6.141, "b": 10.617, "c": 6.299, "beta": 108.95}, "sites": [["La", "2a", 0, 0, 0], ["La", "4g", 0, 0.3308, 0], ["Y", "4h", 0, 0.1663, 0.5], ["Np", "2d", 0, 0.5, 0.5], ["N", "4i", 0.2645, 0, 0.7188], ["N", "8j", 0.2246, 0.3466, 0.7133]]}}, "notes_on_the_results": {"notes": ["Through its 6 N, each La shares edges with 6 La, 4 Y and 2 Np, and corners with 4 Y and 2 Np. Through its 6 N, Y shares edges with 6 La, 3 Y and 3 Np, and corners with 6 La. Through its 6 N, Np shares edges with 6 La and 6 Y, and corners with 6 La.", "The formation energy is relative to double hcp La, hcp Y (ferromagnetic in r²SCAN, unlike the real metal; the moments lower that metal by about 40 meV per Y atom), α-Np and N₂ molecules."]}, "run_times": {"relaxation_and_ground_state": ["The learned potential PET-OMat, first guess at the structure, which DFT may not use (12 atoms): 8 s on 4 vCPUs (AMD EPYC).", "r²SCAN single point, 2 runs (12 atoms): 33 s (240 k-points, light settings) and 43 s (60 k-points, spin-polarised) on 4 vCPUs (Intel Xeon).", "r²SCAN single point, 12 runs (spin-polarised): from 29 s (12 atoms, 240 k-points, light settings) to 6.2 min (24 atoms, 144 k-points, light settings) on 16 vCPUs, summing to 20 min.", "r²SCAN relaxation, 2 runs (spin-polarised): 3.4 min (24 atoms, 108 k-points, 6 steps) and 8.4 min (12 atoms, 6×6×6 k-mesh, 12 steps) on 16 vCPUs (Intel Xeon).", "r²SCAN single point with band energies (24 atoms, 256 k-points, bands at 200 k-points, spin-polarised): 4.0 min on 16 vCPUs (Intel Xeon).", "r²SCAN single point with density of states (24 atoms, 48 k-points, 384-point k-mesh for the density of states, spin-polarised): 70 s on 16 vCPUs (Intel Xeon).", "r²SCAN+SOC single point with density of states (24 atoms, 48 k-points, 384-point k-mesh for the density of states): 20 min on 16 vCPUs (Intel Xeon).", "Together these used 15 vCPU-hours."]}}